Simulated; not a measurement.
{"formula": "Sr2HgOsO6", "space_group": "R3", "property": "Bader charges", "method": {"name": "r²SCAN, with Bader's analysis of the density", "program": "our DFT code", "known_error": "In our tests on over 100 crystals, our DFT code's and VASP's mean charges of an element differed by 0.01 e in the median, and by about 0.3 e at most, in perchlorates, where our DFT code's match a calculation with all the electrons."}, "notes": ["Sites are numbered by element in the order of the structure's list, and are given only where an element's atoms differ by 0.05 e or more.", "A range is over the atoms of one site, which the magnetic order or its distortion makes unlike.", "A Bader charge is not an oxidation state: in a salt it's usually smaller, and in an alloy it also counts how the atoms share the space.", "Our own script averages the atoms' charges, and gives any maximum of the density on a bond between two like atoms of a non-metal or metalloid to those atoms.", "The values leave out spin–orbit coupling.", "The remaining notes are on the crystal's structure and ground state.", "The magnetic orders were compared without spin–orbit coupling, which is strong on Os, and can change which is lowest.", "r²SCAN can choose the wrong magnetic order, or give one to a crystal that really has none."], "caution": "The crystal's structure or ground state is in some doubt; see the notes after the results.", "values": {"mean_charges_e": {"Sr": 1.65, "Hg": 0.83, "Os": 2.55, "O": -1.11}, "charges_of_unlike_sites_e": {"O1": {"from": -1.13, "to": -1.07}, "O2": {"from": -1.15, "to": -1.1}}, "mean_basin_volumes_Å3": {"Sr": 17.6, "Hg": 24.8, "Os": 10.3, "O": 15.7}}, "structure": {"cell": {"a": 5.928, "c": 16.236}, "sites": [["Sr", "3a", 0, 0, 0], ["Sr", "3a", 0, 0, 0.4896], ["Hg", "3a", 0, 0, 0.2134], ["Os", "3a", 0, 0, 0.7975], ["O", "9b", -0.0086, 0.2666, 0.7413], ["O", "9b", 0.0708, 0.6571, 0.5449]], "relaxed_in": "r²SCAN", "starting_structure": "a calculated one from the Alexandria database"}, "ground_state": {"method": "r²SCAN", "program": "our DFT code", "energy_above_hull_meV_per_atom": 91, "magnetic_order": "antiferromagnetic"}, "notes_on_the_results": {"notes": ["The remaining notes are on the crystal's structure and ground state.", "In its magnetic order, a distortion strains the crystal by up to 0.9% and shifts atoms by up to 0.08 Å, which is averaged out in the structure that is given.", "The ground state's band edges weren't searched for again with spin–orbit coupling, so its gap with that may be too wide.", "Without a U, the gap in r²SCAN of a compound with moments on an open d shell can be several times too narrow."]}, "run_times": {"this_property": ["Our DFT code, r²SCAN single point with Bader charges (40 atoms, 128 k-points, spin-polarised): 5.2 min on 16 vCPUs (Intel Xeon)."]}}